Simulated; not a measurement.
{"formula": "TlCd2MnBr8", "space_group": "P-1", "property": "refractive index and optical absorption", "method": {"name": "r²SCAN+U+rVV10 by independent particles, moved to HSE06's gap, without excitons, local fields, phonons or spin–orbit coupling", "program": "dft", "known_error": "We have no test on magnets, and in our tests on 54 other crystals with direct gaps over 1.2 eV, it missed the refractive index measured below the gap by 3% on average."}, "notes": ["HSE06 can hold up moments and open a false gap in a compound that is really a metal, as many with one d electron or a mixed valence are.", "The onsets share the error of HSE06's gap. In our tests on 44 magnetic insulators of 3d metals, HSE06 missed the measured gap, mostly an edge of absorption, by 0.7 eV on average, and was usually too wide.", "Coordinates of k are in the reciprocal axes of the conventional cell.", "The remaining notes are on the crystal's structure and ground state.", "In our tests on five chlorides and bromides, the gap in r²SCAN with a U was up to 1.5 eV too narrow.", "r²SCAN+U+rVV10 can choose the wrong magnetic order, or give one to a crystal that really has none."], "caution": "Some of these results are doubtful; see the notes after them.", "values": {"refractive_index_at_long_wavelengths": 2.54, "electronic_permittivity": 6.59, "refractive_index_at_589_nm": 1.63, "refractive_index_at_589_nm_by_polarisation": {"at 48° from c": 1.28, "at 35° from b": 1.64, "at 44° from c": 1.97}, "birefringence_at_long_wavelengths": 0.82, "birefringence_at_589_nm": 0.695, "abbe_number": null, "onset_of_direct_absorption_at_1_per_μm_eV": 0.84, "onset_above_band_gap_eV": 0.03, "onset_of_direct_absorption_at_10_per_μm_eV": 1.01, "direct_absorption_at_589_nm_per_μm": 11, "efficiency_of_an_ideal_solar_cell_0.5_μm_thick_by_direct_absorption_percent": 25.2}, "structure": {"cell": {"a": 6.575, "b": 6.528, "c": 9.204, "alpha": 80.76, "beta": 86.55, "gamma": 70.78}, "sites": [["Tl", "1a", 0, 0, 0], ["Cd", "2i", 0.3833, 0.3643, 0.2825], ["Mn", "1b", 0, 0, 0.5], ["Br", "2i", 0.1817, 0.7161, 0.712], ["Br", "2i", 0.2389, 0.217, 0.5375], ["Br", "2i", 0.2854, 0.7852, 0.3022], ["Br", "2i", 0.3203, 0.3021, 0.0274]], "relaxed_in": "r²SCAN+U+rVV10 (U = 1.7 eV on Mn)", "starting_structure": "a calculated one from the Alexandria database"}, "ground_state": {"method": "r²SCAN+U+rVV10", "program": "dft", "energy_above_hull_meV_per_atom": 122, "magnetic_order": "ferromagnetic", "kind_of_order_is_decided_in_this_method": false}, "notes_on_the_results": {"notes": ["Every transition is moved up by 0.54 eV, which makes the least direct gap 0.83 eV, as in HSE06. The band gap in HSE06 is 0.81 eV, and without phonons nothing is absorbed between the two.", "The transition across r²SCAN+U+rVV10's least direct gap, at a point near k = (0.13, 0.33, 0.21), is weak: its Kane energy 2|p|²/m is 0.02 eV, as a mean over polarisations. No transition at that point up to 3.0 eV higher has a mean Kane energy of 1 eV.", "The polarisations' onsets lie close together: their spread, from where one reaches 1 per μm to where all do, is 0.04 eV.", "Up to 8 eV, the mean ε₂, smoothed by 0.1 eV, has peaks of 6.4 at 1.1 eV and 4.5 at 6.3 eV.", "Light of 589 nm lies above the direct gap, so the index there is the real part of a complex one, which we haven't tested and which can change fast with the wavelength. The mean index rises by 0.0365 from 656 to 486 nm, for an Abbe number of 17.1, which doesn't count, since the crystal absorbs at or near those wavelengths.", "The mean indices, the absorption, its onsets and the efficiency are from n and k averaged over the three principal polarisations, whose permittivities are the eigenvalues of the complex tensor. The electronic permittivity is the mean of those eigenvalues in the static limit, and so needn't be the mean index squared. At 589 nm the three polarisations have indices of 1.31, 1.61 and 1.97, and coefficients 4πk/λ of 19, 13 and 1.1 per μm. The principal polarisations aren't all linear here, so their indices differ from those of linear ones, which give the birefringence. Where the polarisations differ much, a real film or powder can be far from their mean, depending on its grains' size and orientation.", "Sunlight (AM1.5G) offers 54.0 mA/cm² above the band gap of 0.81 eV, of which a film 500 nm thick on a mirror, with no reflection at its front, absorbs 52.2. With only the radiative loss of a perfect absorber with that gap, a film's efficiency would be 25.2%. That is as uncertain as the absorption near the edge.", "The shift exceeds the gap that it corrects, so the strength of the absorption near the edge is uncertain. Where that absorption is strong, the index is uncertain too, even at long wavelengths. In a magnet one shift for all transitions is crude, and those within an ion's own shell, which colour many such crystals, are missing. If p, d or f levels of Tl form a band edge, spin–orbit coupling mixes them, which can brighten a weak or forbidden transition, though not one that parity forbids.", "The remaining notes are on the crystal's structure and ground state.", "The magnetic order is undecided, since the lowest states are too close to rank with confidence.", "The gap depends on the order: in r²SCAN+U+rVV10 and on the same k-points, another state, with opposed spins and no net moment, has a gap that is 0.09 eV wider."]}, "run_times": {"this_property": ["HSE06 single point with band energies, 3 runs (12 atoms, 24 k-points, spin-polarised): from 39 s (bands at 7 k-points) to 92 s (bands at 10 k-points) on 16 vCPUs (Intel Xeon), summing to 3.1 min.", "PBEsol+U single point, 2 runs (12 atoms, 8 k-points, spin-polarised): 8 s each on 4 vCPUs (Intel Xeon).", "PBEsol+U search for the lowest filling of the orbitals (12 atoms, 8 k-points, spin-polarised, light settings): 10 s on 4 vCPUs (Intel Xeon).", "r²SCAN+U+rVV10 single point with independent-particle optics (12 atoms, 120 k-points, 134 bands, k·p interpolation between the k-points, spin-polarised): 2.1 min on 16 vCPUs (Intel Xeon).", "r²SCAN+U+rVV10 single point with independent-particle optics (12 atoms, 120 k-points, 1 k-point for the optics, 22 empty bands, spin-polarised): 31 s on 16 vCPUs (AMD EPYC).", "Together these used 94 vCPU-minutes."]}}